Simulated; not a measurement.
{"formula": "ZrTiSe3", "space_group": "C2/m", "property": "magnetic ordering temperature, exchange couplings and magnons", "method": {"name": "r²SCAN linear response, with a classical Monte Carlo", "program": "The DFT code and UppASD 6.0.2"}, "notes": ["The spins are turned slightly, with all the electrons free to relax, and the energy is mapped on E = −Σ J e·e over pairs of unit vectors, so a positive J favours parallel spins.", "The Curie–Weiss temperature is much rougher than an ordering temperature, and can have the wrong sign where couplings compete.", "A coupling's neighbours are the number of such pairs that an atom of its first site has, on average.", "The remaining notes are on the crystal's structure and ground state.", "Without a U, r²SCAN can turn an insulating sulfide or selenide with moments into a metal, as r²SCAN did GaV₄S₈ in our tests, though most such metals had no gap in HSE06 either.", "r²SCAN can give a metal moments that are too large, or that the real one lacks, and can choose the wrong order."], "caution": "Some of these results are doubtful; see the notes after them.", "values": {"neel_temperature_K": 153, "mean_field_temperature_K": 219, "curie_weiss_temperature_K": -126, "model_keeps_the_order": true, "magnon_bandwidth_meV": 121, "fastest_magnon_speed_km_per_s": 68, "mean_spins_with_what_they_induce_μB": {"Ti": 1.09}, "chief_couplings": [{"pair": "Ti–Ti", "distance_Å": 3.75, "neighbours": 2, "spins": "opposed", "J_meV": -7.5}, {"pair": "Ti–Ti", "distance_Å": 3.8, "neighbours": 1, "spins": "opposed", "J_meV": -16.4}, {"pair": "Ti–Ti", "distance_Å": 6.45, "neighbours": 2, "spins": "parallel", "J_meV": 1.7}, {"pair": "Ti–Ti", "distance_Å": 6.5, "neighbours": 2, "spins": "parallel", "J_meV": 2.2}, {"pair": "Ti–Ti", "distance_Å": 7.53, "neighbours": 2, "spins": "opposed", "J_meV": -1.7}, {"pair": "Ti–Ti", "distance_Å": 8.34, "neighbours": 2, "spins": "opposed", "J_meV": -2.7}, {"pair": "Ti–Ti", "distance_Å": 8.37, "neighbours": 2, "spins": "opposed", "J_meV": -2.6}, {"pair": "Ti–Ti", "distance_Å": 8.37, "neighbours": 4, "spins": "parallel", "J_meV": -0.2}]}, "structure": {"cell": {"a": 6.501, "b": 11.341, "c": 6.45, "beta": 110}, "sites": [["Zr", "4g", 0, 0.1634, 0], ["Ti", "4h", 0, 0.3326, 0.5], ["Se", "4i", 0.2615, 0, 0.2549], ["Se", "8j", 0.2476, 0.1646, 0.7416]], "relaxed_in": "r²SCAN", "starting_structure": "a calculated one from the Alexandria database"}, "ground_state": {"method": "r²SCAN", "program": "dft", "energy_above_hull_meV_per_atom": 70, "magnetic_order": "antiferromagnetic"}, "notes_on_the_results": {"notes": ["In this calculation it is a metal.", "All of one atom's couplings add up to: Ti +56.7 meV. In such a sum each counts as positive where it favours this order. The model fades them out between 12 and 24 Å, and each sum is of the faded ones, though the chief couplings are given whole. In the model, parallel spins lie 45 meV per spin above this order, with the structure held.", "This order isn't quite stable in the model, but cooling it in UppASD finds nothing that is lower by a thousandth of its energy. But the DFT code, with all the couplings that its k-mesh gives and none faded out, warned that the order is unstable. So it is doubtful that the order holds, though the model keeps it.", "In one direction its order has next to no stiffness, since its layers or chains are hardly coupled or since couplings cancel, and a lone layer or chain of such spins never quite orders. So the Monte Carlo's figure is only an estimate: the temperature at which the order spreads across the finite sample that was simulated, or across one of its layers. Whether and where the real crystal orders would depend on its anisotropy and on quantum fluctuations, which are left out.", "The magnons are from linear spin-wave theory without anisotropy. The long waves' speed in the slowest direction couldn't be settled. The higher magnons would be broadened by the electrons' spin flips. The model holds these small moments at a fixed size, so its magnons may be far off.", "The response is on a k-mesh of 432 points, with a smearing of 0.1 eV.", "Moments this small change their size as they turn, which the model leaves out, so the temperatures may be wrong by a factor of two or more.", "A metal's distant couplings converge slowly. In our test on 142 metals of up to 16 atoms, by the force theorem, a k-mesh 1.5 times as fine, with the couplings faded out by 36 Å, changed the mean-field temperature by a median 1%. It changed those stiffnesses and magnon speeds that we would give as values by a median 3%, and one in ten by over 14%, and it reversed the order's stability against small turns in 9 of the metals."]}, "run_times": {"this_property": ["r²SCAN single point (10 atoms, 80 k-points, spin-polarised, light settings): 17 s on 4 vCPUs (AMD EPYC).", "r²SCAN single point with exchange couplings (10 atoms, 432 k-points, spin-polarised): 11 min on 16 vCPUs (Intel Xeon).", "UppASD, classical Heisenberg Monte Carlo temperature scan with the model's ground state and spin waves (2 spins and 508 couplings per cell, supercells of some thousands of spins): 7.1 min on 2 vCPUs (AMD EPYC).", "Together these used 3.2 vCPU-hours."]}}